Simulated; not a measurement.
{"formula": "Ba2BiCuO6", "space_group": "I4/mmm", "property": "band gap", "method": {"name": "HSE06, without phonons or spin–orbit coupling, but for the values that name the coupling", "program": "dft", "known_error": "In our one test on a compound with trivalent Cu, Ag or Au, the mixed-valent AgO, HSE06's gap was a few tenths of an eV narrower than the measured one, though it often overstates other metals' gaps between d levels."}, "notes": ["If this gap lies between the filled and the empty d levels of Cu, HSE06 may overstate it, since in pyrite it sets such levels over 1 eV farther apart than GW does (Zhang and Jiang, 2021, Front. Chem. 9, 747972).", "HSE06's band edges were sought on its k-mesh, at points where the ground state's bands lie at or near their edges, and where its own levels pointed to a narrower gap. So a place that symmetry doesn't fix is usually taken from those bands, and is only rough.", "The change that spin–orbit coupling makes to the gap is from HSE06 made self-consistent with it.", "Coordinates of k are in the reciprocal axes of the conventional cell."], "caution": "The crystal's structure or ground state is in some doubt; see the notes after the results.", "structure": {"cell": {"a": 5.698, "c": 8.749}, "sites": [["Ba", "4d", 0, 0.5, 0.25], ["Bi", "2a", 0, 0, 0], ["Cu", "2b", 0, 0, 0.5], ["O", "4e", 0, 0, 0.2316], ["O", "8h", 0.2666, 0.2666, 0]], "relaxed_in": "r²SCAN", "starting_structure": "a calculated one from the Alexandria database"}, "values": {"band_gap_eV": 0.86, "gap_type": "indirect", "valence_top_at": "Γ", "conduction_bottom_at": "near k = (0.5, 0.5, 0.5)", "least_direct_gap_eV": 1.52, "least_direct_gap_at": "near k = (0.5, 0.37, 0.5)", "band_gap_with_spin_orbit_eV": 0.88, "least_direct_gap_with_spin_orbit_eV": 1.54}, "ground_state": {"method": "r²SCAN", "program": "dft", "energy_above_hull_meV_per_atom": 44, "band_gap_eV": 0.0, "band_gap_with_spin_orbit_eV": 0.0, "magnetic_order": "none"}, "notes_on_the_results": {"notes": ["The structure was relaxed as a metal's, since r²SCAN leaves it no gap.", "In hindsight, the test on AgO probably shows no error of HSE06's.", "The remaining notes are on the crystal's structure and ground state.", "The crystal's relaxation began in space group C2/m with 10 atoms in the primitive cell, and ended within 0.03 Å of the higher symmetry of space group I4/mmm.", "The ground state's bands, in r²SCAN, touch or overlap only slightly, and that functional can close a real gap."]}, "run_times": {"this_property": ["HSE06 single point with band energies, 2 runs (10 atoms, bands at 12 k-points): 16 s (75 k-points) and 23 s (5×5×5 k-mesh) on 16 vCPUs (AMD EPYC).", "HSE06 single point, 2 runs (10 atoms): 13 s (75 k-points) and 19 s (5×5×5 k-mesh) on 16 vCPUs (AMD EPYC).", "HSE06+SOC single point with band energies (10 atoms, 75 k-points, bands at 2 k-points): 1.9 min on 16 vCPUs (AMD EPYC).", "Together these used 49 vCPU-minutes."]}}